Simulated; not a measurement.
{"formula": "YAuAl", "space_group": "Pnma", "property": "surface energy and work function", "of": {"face": "(0 0 1)", "termination": "Y, with Au at 0.84 Å beneath it as cut"}, "method": {"name": "r²SCAN on a slab", "program": "dft", "known_error": "In our r²SCAN tests, work functions were 0.2 eV too low on average and up to 0.7 (37 faces of 16 crystals), and five elements' mean surface energies within 21% of measurement; compounds' are untested."}, "notes": ["The surface stress is rough: in our test on one face of a metal, it went from 0.8 to 1.9 N/m with the mesh and the thickness.", "The cut breaks 18.7 Y–Al (3.10 to 3.19 Å), 18.7 Y–Au (3.12 to 3.42 Å), 6.2 Au–Al (2.67 Å) and 6.2 Y–Y (3.68 Å) bonds per nm², for the two new faces together.", "The slab is bare and stoichiometric. A learned potential (PET-OMat) chose its cut and starting positions, from which r²SCAN relaxed it. A reconstruction may have been missed, and no other thickness was tried.", "The values leave out spin–orbit coupling."], "caution": "The crystal's structure or ground state is in some doubt; see the notes after the results.", "structure": {"cell": {"a": 7.2, "b": 4.458, "c": 7.755}, "sites": [["Y", "4c", 0.0071, 0.25, 0.2005], ["Au", "4c", 0.2884, 0.25, 0.9078], ["Al", "4c", 0.1769, 0.25, 0.5798]], "relaxed_in": "r²SCAN", "starting_structure": "a calculated one from the Materials Project", "slab": {"atoms": 24, "thickness_A": 15.5, "surface_cell": {"a": 4.46, "b": 7.2, "gamma": 90.0}}}, "values": {"surface_energy_J_per_m2": 1.54, "work_function_eV": 3.23, "tensile_surface_stress_averaged_over_directions_N_per_m": 2.2, "outer_atoms_move_out_from_slab_middle_A": {"Y": -0.18}}, "ground_state": {"method": "r²SCAN", "program": "dft", "energy_above_hull_meV_per_atom": 0, "magnetic_order": "none"}, "notes_on_the_results": {"notes": ["Another cut of this face gives 1.63 J/m².", "The remaining notes are on the crystal's structure and ground state.", "Learned potentials relaxed some other structures of this formula and put them higher, and DFT didn't calculate them, so one may still be lower."]}, "run_times": {"this_property": ["The learned potential PET-OMat, first guess at the structure, which DFT may not use (12 atoms): 12 s on 4 vCPUs (AMD EPYC).", "The learned potential PET-OMat, screening and relaxations of candidate slabs, 3 runs (at most 112 atoms): from 33 s (1 face) to 2.6 min (14 faces) on 16 vCPUs (Intel Xeon), summing to 3.7 min.", "r²SCAN relaxation in a fixed cell, 4 runs (24 atoms, cell with vacuum): from 21 s (45 k-points, 5 steps) to 44 s (45 k-points, 6 steps) on 16 vCPUs (AMD EPYC), summing to 1.9 min.", "r²SCAN single point, 7 runs: from 15 s (12 atoms, 936 k-points) to 48 s (24 atoms, 104 k-points, cell with vacuum) on 16 vCPUs (AMD EPYC), summing to 3.4 min.", "Together these used 2.4 vCPU-hours.", "These runs were for 4 cuts of its faces together."]}}